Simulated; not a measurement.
{"series": "Knocking atoms off bare amorphous HfO₂, then modified (added HBr: 9 in the cell, or 7.5 per nm²), along the normal", "what_changes": "the kicked atoms", "about": "These values are gathered from the members' own records, and the series may have further members that aren't given here. A pair of members is compared in the methods that have both. The methods disagree on it if two put it in opposite orders, each by more than any stated margin, and it's otherwise too close to tell if one is within that margin. Signs are counted likewise. A percentage is null where the mean size is within the margin. Agreement between methods doesn't show that they're right.", "quantities": [{"quantity": "the least kick that takes it off, in eV", "methods_and_checks": ["Molecular dynamics in r²SCAN in VASP, on few k-points, with each threshold found to within 3%. Where surfaces are compared, each has one site, chosen for its few bonds to the host, and beside a foreign atom if any is. It needn't be the easiest site. A group's atoms all get the same velocity, and the threshold for a recoil of just one of them could be quite different. A sample was searched again in other functionals. Three thresholds in r²SCAN were checked against electron-beam damage. A threshold's largest part is the energy to free an atom, which was checked by 24 elements' cohesive energies, without zero-point or spin–orbit terms. In r²SCAN those are a mean of 0.36 eV (6%) off, and the differences between elements 0.51 eV (25%), of which 94% have the right sign. The three thresholds meet the marks that were set beforehand, and those differences miss theirs, of 20%. Neither check has a surface of this sort, so it's unchecked."], "members": [{"member": "Br from atom 82, with 0 bonds to the rest", "note": "Its own record lists doubts.", "r²SCAN": 5.16}, {"member": "HfBr₃ from atom 63, with 3 bonds to Br and O", "note": "HfBr₃(OH) leaves. Its own record lists doubts.", "r²SCAN": 3.43}]}, {"quantity": "the frozen removal energy, in eV", "methods_and_checks": ["In VASP, on few k-points. The energy to take the kicked atoms far away with every atom frozen, theirs and the slab's, as single points on the r²SCAN structure. The slab and the free atoms are each neutral, and each the lowest that a few starting spins led to. The other methods start from r²SCAN's electronic states, and only rVV10 has long-range dispersion. Nothing relaxes, so it's more than a desorption energy. It can't be measured."], "members": [{"member": "Br from atom 82, with 0 bonds to the rest", "note": "Its own record lists doubts.", "r²SCAN": 5.05, "r²SCAN+rVV10": 5.19, "PBEsol": 5.03, "RPBE": 4.52, "HSE06": 4.98}, {"member": "HfBr₃ from atom 63, with 3 bonds to Br and O", "note": "Its own record lists doubts.", "r²SCAN": 6.9, "r²SCAN+rVV10": 7.32, "PBEsol": 6.84, "RPBE": 5.59, "HSE06": 6.89}], "agreement": {"margin": 0.1, "all methods": {"on_each_member's_sign": {"agree": 2, "disagree": 0}, "on_each_pair's_order": {"agree": 1, "disagree": 0}}, "r²SCAN+rVV10 against r²SCAN": {"on_each_member's_sign": {"agree": 2, "disagree": 0}, "on_each_pair's_order": {"agree": 1, "disagree": 0}, "mean_difference": 0.28, "mean_absolute_difference_as_percent_of_the_mean_size": 4.7, "mean_absolute_difference_in_changes_between_members_as_percent_of_their_mean_size": 15.1}, "PBEsol against r²SCAN": {"on_each_member's_sign": {"agree": 2, "disagree": 0}, "on_each_pair's_order": {"agree": 1, "disagree": 0}, "mean_difference": -0.04, "mean_absolute_difference_as_percent_of_the_mean_size": 0.7, "mean_absolute_difference_in_changes_between_members_as_percent_of_their_mean_size": 2.2}, "RPBE against r²SCAN": {"on_each_member's_sign": {"agree": 2, "disagree": 0}, "on_each_pair's_order": {"agree": 1, "disagree": 0}, "mean_difference": -0.92, "mean_absolute_difference_as_percent_of_the_mean_size": 15.4, "mean_absolute_difference_in_changes_between_members_as_percent_of_their_mean_size": 42.2}, "HSE06 against r²SCAN": {"on_each_member's_sign": {"agree": 2, "disagree": 0}, "on_each_pair's_order": {"agree": 1, "disagree": 0}, "mean_difference": -0.04, "mean_absolute_difference_as_percent_of_the_mean_size": 0.7, "mean_absolute_difference_in_changes_between_members_as_percent_of_their_mean_size": 3.2}}}]}